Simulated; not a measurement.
{"reaction": "CoHCl → Co + HCl", "what": "Reductive elimination of H–Cl from chlorohydridocobalt, in the gas", "about": "Each species is calculated as one uncharged molecule in vacuum, in its lowest form found, whatever its form in a real solid, liquid or vapour. Molecules are chosen to fill series, and some have never been made.", "series": ["Reductive elimination of H–Cl from MHCl, in the gas", "Reductive elimination of H–X from CoHX, in the gas"], "method": {"program": "The DFT code, in Gaussian basis sets, with all electrons and scalar relativity (X2C).", "structures": "Shapes, conformers and spins were searched with the learned potential OrbMol-v2. The lowest few of each spin were then relaxed in PBE0-D3(BJ), which also gave the harmonic vibrations. That used x2c-TZVPPall on C and H, and the energies' basis on other atoms.", "energies": "Single points on those structures, each with a search for lower electronic states, in x2c-TZVPPall (quadruple zeta from K on) with added diffuse functions, and with no counterpoise correction. Open shells are unrestricted, and so is a singlet where that lowers it. Each species has the spin that is lowest in ωB97M-V, which is the main method. ωB97M(2) is a double hybrid. Its second-order term can fail badly for a partly filled d shell, above all in the first row.", "CCSD(T)": "On restricted Hartree–Fock orbitals, in x2c-TZVPPall, plus MP2's change on going to x2c-QZVPPall with added diffuse functions. Hf to Hg instead have cc-pwCVTZ-PP and cc-pwCVQZ-PP, with core potentials. The valence is correlated, with any shells just under it, and the rest is frozen. It isn't extrapolated to a complete basis.", "thermal_terms": "An ideal gas at 1 bar, of rigid rotors with PBE0-D3(BJ)'s unscaled harmonic vibrations. The entropy of modes under about 100 cm⁻¹ is damped by Grimme's formula. Only one conformer counts, so entropies and free energies of floppy molecules are rough. All the methods share these terms, and the spin–orbit shift.", "charges_and_bond_orders": "Intrinsic charges and spin populations come from the DFT code's own form of intrinsic atomic orbitals, and bond orders are Wiberg–Mayer indices in similar orbitals.", "spin_orbit_coupling": "Only degenerate radicals' first-order lowering is counted, from their PBE0 orbitals, or for a free atom from the DFT code's built-in PBE atom."}, "check_against_measurements": "This reaction counts as unchecked, as the check had too few cases like it. On 16 measured enthalpies of reductive elimination (of H2, CH4, SiH4 or a halogen, mostly from groups 13 and 14), ωB97M-V is off by a mean of 11 kJ/mol (3.7%), and passes the marks that were set beforehand.", "check_of_the_search": "Of 139 random reactions that were searched again, with 2.5 times the effort and other random starts, 0 of 263 species and 2 of 32 saddles came out over 4 kJ/mol lower. The largest fall in a barrier was 41 kJ/mol (13%). The reaction enthalpies moved by a mean of 0.1 kJ/mol (0.04%). That leaves out 1 whose repeat hadn't ended.", "doubts": ["Some of these results are doubtful; see the notes after them."], "products_less_reactants": {"enthalpy_at_298_K_kJ_per_mol": {"ωB97M-V": 182.5, "PBE0-D3(BJ)": 198.4, "r²SCAN-D4": 217.9, "ωB97M(2)": 187.3, "CCSD(T)": 183.3}, "agreement": "The 5 values agree on its sign. They span 35 kJ/mol, or 19% of ωB97M-V's.", "its_parts_kJ_per_mol": {"ωB97M-V electronic energy": 179.4, "spin–orbit shift": -0.3, "PBE0-D3(BJ) zero-point energy": 0.6, "heating to 298 K": 2.8}, "PBE0-D3(BJ)_entropy_at_298_K_J_per_mol_K": 108, "ωB97M-V_Gibbs_energy_at_1_bar_kJ_per_mol": {"298 K": 150, "500 K": 128, "700 K": 107}, "D3(BJ)_dispersion's_part_of_PBE0's_value_kJ_per_mol": 2.9}, "barrier": {"path": "One step, in the reactant's spin, in which a hydrogen moves from the centre to the ligand, which leaves. No other mechanism was searched, and one may be faster.", "search": "It's the lowest found in 16 tries with the learned potential OrbMol-v2, refined in PBE0-D3(BJ). It was followed downhill to both sides in PBE0-D3(BJ) too.", "check_against_measurements": "This reaction counts as unchecked, as the check had too few cases like it. A check on 9 measured activation energies (of β-hydride elimination from alkyls of B, Al and Ga, and of the decay of SiH4, Si2H6 and GeH4) missed its marks, as only 5 gave a saddle in PBE0. With ωB97M-V added for such saddles, 9 of the same cases give one, and ωB97M-V is off by a mean of 10 kJ/mol (6.3%), and most on Si2H6, whose saddle lies under its products. Its changes between like molecules are 83% off, and too few are clear for a verdict.", "from_the_separate_reactants_to_the_saddle_without_tunnelling": {"enthalpy_at_298_K_kJ_per_mol": {"ωB97M-V": 223.7, "PBE0-D3(BJ)": 202.2, "r²SCAN-D4": 193.4, "ωB97M(2)": 221.6, "CCSD(T)": 226.4}, "agreement": "The 5 values agree on its sign. They span 33 kJ/mol, or 15% of ωB97M-V's.", "its_parts_kJ_per_mol": {"ωB97M-V electronic energy": 218.4, "spin–orbit shift": 9.3, "PBE0-D3(BJ) zero-point energy": -2.2, "heating to 298 K": -1.8}, "PBE0-D3(BJ)_entropy_at_298_K_J_per_mol_K": 11, "ωB97M-V_Gibbs_energy_at_1_bar_kJ_per_mol": {"298 K": 220, "500 K": 219, "700 K": 220}, "D3(BJ)_dispersion's_part_of_PBE0's_value_kJ_per_mol": -1.9}, "saddle_in_PBE0-D3(BJ)": {"imaginary_wavenumber_cm⁻¹": 78, "breaking": [{"bond": "Co–H", "length_Å": 1.88, "order": 0.22}, {"bond": "Co–Cl", "length_Å": 2.93, "order": 0.18}], "forming": [{"bond": "Cl–H", "length_Å": 1.356, "order": 0.76}], "moving_hydrogen's_intrinsic_charge_e": 0.14, "centre's_intrinsic_charge_e": 0.16, "atoms_Å": "Co 0.000 0.000 0.000; H 0.874 1.572 -0.549; Cl 1.972 1.709 -1.333"}}, "rates": {"method": "Transition-state theory for this one path, with no tunnelling or recrossing. It's capped where the step or its reverse would outrun the collisions of hard spheres 5 Å across. It's the forward rate alone, in the high-pressure limit, so a small molecule at a reactor's pressure can be far slower, and a surface far faster. The rates aren't checked against measurements, and an error of 10 kJ/mol changes one 8-fold at 300 °C. The methods share their entropies, whose error can be tenfold too, and isn't in the spread.", "200 °C": {"log10_of_the_rate_per_s": {"ωB97M-V": -11.2, "PBE0-D3(BJ)": -8.8, "r²SCAN-D4": -8.5, "ωB97M(2)": -11.0, "CCSD(T)": -11.5}, "spread_across_methods_in_powers_of_ten": 3.0, "in_ωB97M-V": {"set_by": "the saddle", "ΔH_kJ_per_mol": 221, "log10_of_the_prefactor_of_exp(−ΔH/RT)_per_s": 13.1}}, "300 °C": {"log10_of_the_rate_per_s": {"ωB97M-V": -6.9, "PBE0-D3(BJ)": -4.9, "r²SCAN-D4": -4.4, "ωB97M(2)": -6.7, "CCSD(T)": -7.2}, "spread_across_methods_in_powers_of_ten": 2.8, "in_ωB97M-V": {"set_by": "the saddle", "ΔH_kJ_per_mol": 219, "log10_of_the_prefactor_of_exp(−ΔH/RT)_per_s": 13.0}}, "400 °C": {"log10_of_the_rate_per_s": {"ωB97M-V": -3.9, "PBE0-D3(BJ)": -2.2, "r²SCAN-D4": -1.5, "ωB97M(2)": -3.7, "CCSD(T)": -4.1}, "spread_across_methods_in_powers_of_ten": 2.6, "in_ωB97M-V": {"set_by": "the saddle", "ΔH_kJ_per_mol": 217, "log10_of_the_prefactor_of_exp(−ΔH/RT)_per_s": 13.0}}}, "species": [{"species": "CoHCl", "name": "chlorohydridocobalt", "formula": "HClCo", "spin": "quartet", "⟨S²⟩_in_ωB97M-V": 3.758, "spins_tried": ["doublet", "quartet"], "starts_relaxed": {"by the learned potential": 14, "by DFT, until clearly higher": 6}, "in_PBE0-D3(BJ)": {"bonds_to_the_centre": [{"ligand": "H", "count": 1, "distances_Å": {"Co–H": 1.561}, "bond_order": 0.67, "relaxed_force_constant_N_per_m": 207, "ligand's_intrinsic_charge_e": -0.45}, {"ligand": "Cl", "count": 1, "distances_Å": {"Co–Cl": 2.139}, "bond_order": 0.49, "relaxed_force_constant_N_per_m": 227, "ligand's_intrinsic_charge_e": -0.69}], "angles_degrees": {"Cl–Co–H": [180]}, "centre's_charge_e": {"intrinsic": 1.13, "Bader": 1.05}, "centre's_intrinsic_spin_population": 2.96, "dipole_moment_D": 1.61, "highest_filled_level_eV": -8.57, "orbital_gap_eV": 4.65, "zero_point_energy_kJ_per_mol": 17.3, "entropy_at_298_K_J_per_mol_K": 258, "strongest_harmonic_infrared_bands_[cm⁻¹,km/mol]": [[298, 270], [416, 56], [1885, 291]], "atoms_Å": "Co 0.000 0.000 0.000; H -1.216 0.497 0.843; Cl 1.667 -0.680 -1.155"}}, {"species": "Co", "name": "cobalt atom", "formula": "Co", "spin": "quartet", "⟨S²⟩_in_ωB97M-V": 3.755, "spins_tried": ["doublet", "quartet"], "electronic_energies_of_other_low_spins_over_this_one_kJ_per_mol": {"broken-symmetry doublet (a mixture of spins, with ⟨S²⟩ = 1.76 in ωB97M-V)": {"ωB97M-V": 61.5, "PBE0-D3(BJ)": 53.2, "r²SCAN-D4": 45.7, "ωB97M(2)": 50.2}}, "in_PBE0-D3(BJ)": {"centre's_intrinsic_spin_population": 3.0, "dipole_moment_D": 0.0, "highest_filled_level_eV": -5.8, "orbital_gap_eV": 3.13, "zero_point_energy_kJ_per_mol": 0.0, "entropy_at_298_K_J_per_mol_K": 180, "atoms_Å": "Co 0.000 0.000 0.000"}}, {"species": "HCl", "name": "hydrogen chloride", "formula": "HCl", "smiles": "Cl", "spin": "singlet"}], "notes_on_the_results": {"doubts": ["CCSD(T) is unsure for the saddle, whose T1 diagnostic is 0.053."]}, "run_times": ["search over shapes, conformers and spins, with the learned potential OrbMol-v2, 2 runs (2 to 3 atoms): 9 to 10 s each on 4 vCPUs (AMD EPYC).", "PBE0-D3(BJ) relaxations and vibrations, in the DFT code, 3 runs (1 to 3 atoms): 4 to 613 s each on 4 vCPUs (AMD EPYC).", "single points in four functionals, with PBE0's charges and bond orders, in the DFT code, 5 runs (1 to 3 atoms): 8 to 94 s each on 4 vCPUs (AMD EPYC).", "CCSD(T) in a triple-zeta basis, and MP2 in a quadruple-zeta one, in the DFT code, 4 runs (1 to 3 atoms): 3 to 190 s each on 4 vCPUs (AMD EPYC).", "search for the saddle point, with the learned potential OrbMol-v2 (3 atoms): 35 s on 4 vCPUs (AMD EPYC).", "PBE0-D3(BJ) saddle search and vibrations, in the DFT code (3 atoms): 306 s on 4 vCPUs (AMD EPYC)."]}